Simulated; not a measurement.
{"formula": "Li3Ag2NpS6", "space_group": "C2/m", "property": "Mössbauer parameters", "of": {"nucleus": "237Np"}, "method": {"name": "r²SCAN", "program": "dft", "known_error": "In our tests its isomer shifts missed 6 measured ones by 6 mm/s on average, of a range of 92."}, "notes": ["The parameters are for atoms at rest. They are calculated with harder PAW data than usual. Velocities are for the γ ray of 59.54 keV. The coupling is eQVzz, for the ground level's tabulated quadrupole moment Q of +3886 mb (Stone, IAEA, INDC(NDS)-0833, 2021).", "The isomer shift is against NpAl₂, from the density at the nucleus by a straight line that is fitted to the measured shifts of 6 sites. So few sites, of which only one is in a metal, make the known error itself unsure. The one of Np(VI) was missed by 16 mm/s when it was left out of the fit. We haven't compared this nucleus's calculated couplings with measured ones.", "Spin–orbit coupling is left out, which can move the gradients at and beside Np. In our tests it moved some heavy elements' by next to nothing, and Bi's in Bi₂Se₃ by over half.", "The gradients are those of the magnetic state, whose order, uneven filling of the orbitals or slight distortion can give a site a gradient or an asymmetry that the structure's symmetry forbids.", "The remaining notes are on the crystal's structure and ground state.", "A partly filled 5f shell has several states in r²SCAN, and a calculation can end in one that is up to 0.1 eV per atom above the lowest, with another gap and another ranking of the magnetic orders.", "The ground state's moments on neptunium are the spins alone, without the orbital moments that spin–orbit coupling brings. The real moments on neptunium, and their order, may be quite different, or they may vanish.", "r²SCAN puts the filled 5f levels of neptunium too high and the empty ones too low, which can close a gap.", "r²SCAN can give a metal moments that are too large, or that the real one lacks, and can choose the wrong order."], "structure": {"cell": {"a": 6.674, "b": 10.83, "c": 6.676, "beta": 112.57}, "sites": [["Li", "2a", 0, 0, 0], ["Li", "4g", 0, 0.3398, 0], ["Ag", "4h", 0, 0.177, 0.5], ["Np", "2d", 0, 0.5, 0.5], ["S", "4i", 0.2509, 0, 0.722], ["S", "8j", 0.2311, 0.3386, 0.767]], "relaxed_in": "r²SCAN", "starting_structure": "a calculated one from the Alexandria database"}, "values": {"sites": {"Np": {"isomer_shift_mm_per_s": -30, "quadrupole_coupling_mm_per_s": null}}}, "ground_state": {"method": "r²SCAN", "program": "dft", "energy_above_hull_meV_per_atom": 84, "magnetic_order": "antiferromagnetic"}, "notes_on_the_results": {"notes": ["At Np the calculation gives a quadrupole coupling eQVzz of −42.27 mm/s, from Vzz = −21.6 at 47° to its shortest bond (to S) and η = 0.13, with Vzz in 10²¹ V/m².", "No quadrupole coupling is given as a value, since the f shell may be partly filled, and this calculation can't be relied on for which of its orbitals are filled.", "No hyperfine field is given, since at Np it usually comes mostly from the 5f electrons' orbital moment, which needs spin–orbit coupling."]}, "run_times": {"this_property": ["r²SCAN single point with electric field gradients, 2 runs (24 atoms, spin-polarised, 800 eV cutoff): 4.2 min (216 k-points) and 27 min (500 k-points) on 16 vCPUs (Intel Xeon)."]}}